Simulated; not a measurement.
{"formula": "La7Fe2Bi3", "space_group": "Cmmm", "property": "electric field gradients and quadrupole couplings", "method": {"name": "r²SCAN+rVV10", "program": "dft", "known_error": "In our tests on 74 crystals, none a known magnet or with a U, 83 quadrupole couplings lay typically 10% from the measured ones, but small ones can be far off, and in four salts with nearly degenerate d orbitals Fe's Mössbauer splittings were mostly 1.6 to 3 times too large."}, "notes": ["The gradients are for atoms at rest. Vzz is the tensor's principal value of largest size. A coupling is the size of eQVzz/h, for the isotope's tabulated quadrupole moment Q (Stone, IAEA, INDC(NDS)-0833, 2021, and for Bi arXiv:2503.19488). A site's number counts its element's sites in the structure's order. The gradients are calculated with harder PAW data than usual, which can change the gradients at elements other than Bi by about a tenth.", "Spin–orbit coupling is left out, which can move the gradients at and beside Bi. In our tests it moved some heavy elements' by next to nothing, and Bi's in Bi₂Se₃ by over half.", "The gradients are those of the magnetic state, whose order, uneven filling of the orbitals or slight distortion can give a site a gradient or an asymmetry that the structure's symmetry forbids. Where it makes a site's atoms differ, the largest is given. An NQR line leaves out the hyperfine field of that order, which would split it.", "The remaining notes are on the crystal's structure and ground state.", "r²SCAN puts the magnetic metals Cr, Fe and Co too low in energy beside many of their compounds, so one that has been made can seem unstable, most of all where that element is among its competing phases."], "caution": "Some of these results are doubtful; see the notes after them.", "values": {"sites": {"La1": {"Vzz_1e21_V_per_m2": 40.0, "asymmetry": 0.07, "isotope": "139La", "quadrupole_coupling_size_MHz": 199, "highest_NQR_line_MHz": 42.7}, "La2": {"Vzz_1e21_V_per_m2": 2.03, "asymmetry": 0.74, "isotope": "139La", "quadrupole_coupling_size_MHz": 10.1, "highest_NQR_line_MHz": 2.04}, "La3": {"Vzz_1e21_V_per_m2": 19.5, "asymmetry": 0.34, "isotope": "139La", "quadrupole_coupling_size_MHz": 97.1, "highest_NQR_line_MHz": 20.6}, "La4": {"Vzz_1e21_V_per_m2": 33.3, "asymmetry": 0.16, "isotope": "139La", "quadrupole_coupling_size_MHz": 166, "highest_NQR_line_MHz": 35.5}, "Fe": {"Vzz_1e21_V_per_m2": -3.27, "asymmetry": 0.87}, "Bi1": {"Vzz_1e21_V_per_m2": -7.16, "asymmetry": 0.49, "Vzz_axis": "along c", "isotope": "209Bi", "quadrupole_coupling_size_MHz": 73.0, "highest_NQR_line_MHz": 11.9}, "Bi2": {"Vzz_1e21_V_per_m2": -3.94, "asymmetry": 0.62, "Vzz_axis": "along a", "isotope": "209Bi", "quadrupole_coupling_size_MHz": 40.2, "highest_NQR_line_MHz": 6.48}}}, "structure": {"cell": {"a": 5.223, "b": 27.211, "c": 4.949}, "sites": [["La", "2a", 0, 0, 0], ["La", "4i", 0, 0.2046, 0], ["La", "4i", 0, 0.4025, 0], ["La", "4j", 0, 0.0991, 0.5], ["Fe", "4i", 0, 0.0923, 0], ["Bi", "2c", 0.5, 0, 0.5], ["Bi", "4j", 0, 0.3103, 0.5]], "relaxed_in": "r²SCAN+rVV10", "starting_structure": "a calculated one from the Alexandria database"}, "ground_state": {"method": "r²SCAN+rVV10", "program": "dft", "energy_above_hull_meV_per_atom": 157, "magnetic_order": "antiferromagnetic", "kind_of_order_is_decided_in_this_method": false}, "notes_on_the_results": {"notes": ["By Löwdin's projections, Bi1's p orbital along the axis of Vzz holds 1.28 electrons, and the two across it 1.26 each on average; Bi2's p orbital along the axis of Vzz holds 1.27 electrons, and the two across it 1.25 each on average. These counts move charge from anions to cations, so they compare only between sites with like neighbours, and to about 0.03 electron. In our tests an imbalance of under 0.2 electron followed the gradient poorly.", "At La1, La2, La3, La4 and Fe, a coarser mesh of k-points may change the gradient by up to a quarter, or by 0.04 × 10²¹ V/m² where it is small.", "Where the asymmetry is near 1, Vzz's sign and axis say little.", "The remaining notes are on the crystal's structure and ground state.", "The magnetic order is undecided, since the lowest states are too close to rank with confidence. DFT often gives a metal weak moments that the real one lacks, so this one's may not be real."]}, "run_times": {"this_property": ["r²SCAN+rVV10 single point with electric field gradients, 2 runs (24 atoms, spin-polarised, 800 eV cutoff): 7.1 min (120 k-points) and 20 min (288 k-points) on 16 vCPUs (Intel Xeon).", "r²SCAN+rVV10 single point (24 atoms, 120 k-points, spin-polarised): 8.7 min on 16 vCPUs (Intel Xeon).", "Together these used 9.7 vCPU-hours."]}}